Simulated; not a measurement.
{"formula": "NaSr3TaO6", "space_group": "R-3c", "property": "Seebeck coefficient against doping and temperature", "of": {"carriers": "electrons"}, "method": {"name": "Boltzmann equation at a constant relaxation time, on r²SCAN's bands with spin–orbit coupling", "program": "The DFT code and BoltzTraP2 26.3.1", "known_error": "In our only tests with gaps over 1 eV in r²SCAN, on three oxides and TiCoSb, whose gaps reach 2.2 eV, it fell short of all 14 measured coefficients, typically by a third."}, "notes": ["BoltzTraP2 interpolated the bands from 90 k-points that symmetry leaves distinct, and misses further points near the edges by about 3 meV.", "Each mass is that of one parabolic band with as many electrons and the same conductivity or Seebeck coefficient.", "The values without an axis are for grains of all orientations side by side.", "While one sign of carrier conducts, the coefficient depends on how the relaxation time changes with energy, and not on its length. The second set of values has scattering in proportion to the density of states, which in doped crystals missed measurements by more, nearly always falling short, and sometimes had the wrong sign.", "The highest power factor is sought among the dopings of 10¹⁷ to 10²¹ per cm³ that give the coefficient the carriers' own sign, and leave the Fermi level within 0.5 eV of the gap.", "Doping only moves the Fermi level in the static crystal's bands, which is crude at 10²¹ per cm³. Phonon drag and polarons are left out, and whether the crystal can be so doped or so heated isn't calculated.", "The remaining notes are on the crystal's structure and ground state.", "In a wide-gap oxide of Ti, V, Nb, Ta, Mo or W, the gap in r²SCAN is typically 0 to 15% below the measured edge of absorption, by our tests."], "structure": {"cell": {"a": 9.789, "c": 11.582}, "sites": [["Na", "6a", 0, 0, 0.25], ["Sr", "18e", 0.3509, 0, 0.25], ["Ta", "6b", 0, 0, 0], ["O", "36f", 0.0257, 0.1789, 0.4006]], "relaxed_in": "r²SCAN", "starting_structure": "a calculated one from the Materials Project"}, "values": {"net_doping_per_cm3": [1e+18, 1e+19, 1e+20, 1e+21], "seebeck_coefficient_microvolt_per_K": {"300 K": [-633, -435, -243, -85], "600 K": [-714, -516, -318, -128], "900 K": [-748, -550, -352, -154]}, "seebeck_coefficient_with_scattering_by_density_of_states_microvolt_per_K": {"300 K": [-565, -368, -179, -34], "600 K": [-659, -461, -265, -88], "900 K": [-709, -511, -313, -124]}, "seebeck_coefficient_by_axis_microvolt_per_K": {"a": {"300 K": [-628, -430, -237, -72], "600 K": [-703, -504, -307, -115], "900 K": [-738, -540, -341, -144]}, "c": {"300 K": [-639, -442, -250, -100], "600 K": [-726, -528, -331, -140], "900 K": [-758, -560, -362, -163]}}, "conductivity_over_relaxation_time_1e18_per_ohm_m_s": {"300 K": [0.022, 0.22, 2.1, 17], "600 K": [0.016, 0.16, 1.6, 13], "900 K": [0.012, 0.12, 1.2, 10]}, "conductivity_over_relaxation_time_by_axis_1e18_per_ohm_m_s": {"a": {"300 K": [0.019, 0.19, 1.8, 13], "600 K": [0.013, 0.13, 1.2, 9.6], "900 K": [0.009, 0.09, 0.88, 7.2]}, "c": {"300 K": [0.029, 0.28, 2.8, 24], "600 K": [0.023, 0.23, 2.2, 20], "900 K": [0.018, 0.18, 1.8, 16]}}, "fermi_level_above_the_conduction_band_bottom_eV": {"300 K": [-0.13, -0.07, 0.0, 0.1], "600 K": [-0.32, -0.2, -0.08, 0.07], "900 K": [-0.53, -0.35, -0.17, 0.03]}, "conductivity_mass_in_electron_masses": {"300 K": [1.3, 1.3, 1.3, 1.7], "600 K": [1.8, 1.8, 1.8, 2.2], "900 K": [2.4, 2.4, 2.4, 2.8]}, "seebeck_mass_in_electron_masses": {"300 K": [2.9, 2.9, 3.0, 3.0], "600 K": [2.8, 2.8, 2.7, 2.5], "900 K": [2.4, 2.4, 2.4, 2.1]}, "highest_power_factor_over_relaxation_time_1e10_W_per_m_K2_s": {"300 K": 16, "600 K": 24, "900 K": 25}, "doping_at_that_power_factor_per_cm3": {"300 K": 3e+20, "600 K": 5e+20, "900 K": 6e+20}, "seebeck_coefficient_at_that_power_factor_microvolt_per_K": {"300 K": -151, "600 K": -184, "900 K": -194}, "gap_of_these_bands_eV": 4.38}, "ground_state": {"method": "r²SCAN", "program": "dft", "energy_above_hull_meV_per_atom": 0, "magnetic_order": "none"}, "notes_on_the_results": {"notes": ["The bands have a gap of 4.38 eV, against a gap of 4.40 eV without spin–orbit coupling.", "Within 0.3 eV of their bottom, the conduction bands have minima at the zone-boundary point k = (0.5, 0.5, 0) (3 valleys), at Γ (one valley, 0.01 eV higher) and at Γ (one valley, 0.22 eV higher). Here k is in the reciprocal axes of the conventional cell. Valleys with a barrier of under 15 meV between them count as one."]}, "run_times": {"this_property": ["r²SCAN+SOC single point with band energies, 2 runs (22 atoms, 32 k-points): 19 s (bands at 23 k-points) and 59 s (bands at 99 k-points) on 16 vCPUs (AMD EPYC).", "BoltzTraP2, band interpolation and Boltzmann transport (22 atoms, 24 bands, 90 irreducible k-points): 5 s on 4 vCPUs (Intel Xeon).", "BoltzTraP2, band interpolation and search for valleys (22 atoms, 24 bands, 90 irreducible k-points): 2 s on 4 vCPUs (Intel Xeon).", "Together these used 21 vCPU-minutes."]}}